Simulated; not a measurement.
{"formula": "Cs2HgIn2Cl6", "space_group": "P-1", "property": "Bader charges", "method": {"name": "r²SCAN+rVV10, with Bader's analysis of the density", "program": "our DFT code", "known_error": "In our tests on over 100 crystals, our DFT code's and VASP's mean charges of an element differed by 0.01 e in the median, and by about 0.3 e at most, in perchlorates, where our DFT code's match a calculation with all the electrons."}, "notes": ["A Bader charge is not an oxidation state: in a salt it's usually smaller, and in an alloy it also counts how the atoms share the space.", "Our own script averages the atoms' charges, and gives any maximum of the density on a bond between two like atoms of a non-metal or metalloid to those atoms.", "The values leave out spin–orbit coupling.", "The remaining notes are on the crystal's structure and ground state.", "The gap of a halide in r²SCAN+rVV10 is typically 25 to 35% too narrow, by our tests."], "caution": "The crystal's structure or ground state is in some doubt; see the notes after the results.", "structure": {"cell": {"a": 6.67, "b": 8.417, "c": 9.288, "alpha": 85.02, "beta": 58.43, "gamma": 71.18}, "sites": [["Cs", "2i", 0.5195, 0.2005, 0.7303], ["Hg", "1a", 0, 0, 0], ["In", "2i", 0.1974, 0.3555, 0.4134], ["Cl", "2i", 0.2755, 0.2149, 0.1639], ["Cl", "2i", 0.1453, 0.1267, 0.599], ["Cl", "2i", 0.6096, 0.3567, 0.3206]], "relaxed_in": "r²SCAN+rVV10", "starting_structure": "a calculated one from the Alexandria database"}, "values": {"mean_charges_e": {"Cs": 0.88, "Hg": 0.02, "In": 1.15, "Cl": -0.68}, "mean_basin_volumes_Å3": {"Cs": 38.6, "Hg": 43.4, "In": 23.4, "Cl": 35.0}}, "ground_state": {"method": "r²SCAN+rVV10", "program": "our DFT code", "energy_above_hull_meV_per_atom": 119, "magnetic_order": "none"}, "notes_on_the_results": {"notes": ["The basins leave out 10% of the cell, where the density is under 0.001 electrons per bohr³.", "The remaining notes are on the crystal's structure and ground state.", "The crystal's relaxation moved far from the starting structure.", "Started from a learned potential's guess instead, DFT relaxes the crystal into another form, with space group P-1 and 37.51 Å³ per atom, which is 11 meV per atom lower, and which the energy above the hull doesn't count."]}, "run_times": {"this_property": ["Our DFT code, r²SCAN+rVV10 single point with Bader charges (11 atoms, 96 k-points): 35 s on 16 vCPUs (Intel Xeon)."]}}